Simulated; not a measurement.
{"formula": "Li3Sc3ZrSe8", "space_group": "R-3m", "property": "effective masses", "method": {"name": "r²SCAN without spin–orbit coupling or phonons, as the bare bands' conductivity masses, averaged over each edge's carriers at 300 K", "program": "The DFT code and BoltzTraP2 26.3.1", "known_error": "In our tests against HSE06 with spin–orbit coupling, r²SCAN's mean masses were 8% off for the electrons of 12 semiconductors and 13% off for the holes of nine, which were mostly too light."}, "notes": ["A carrier's mass is the harmonic mean over directions.", "The distance to the next band is the least at one k-point, among the states within 0.1 eV of the edge.", "Spin–orbit coupling splits a degenerate valence top, and can make the holes' density-of-states mass lighter.", "The remaining notes are on the crystal's structure and ground state.", "The gap in r²SCAN is typically 20 to 30% too narrow, by our tests."], "structure": {"cell": {"a": 7.703, "c": 19.308}, "sites": [["Li", "9d", 0.5, 0, 0.5], ["Sc", "9e", 0.5, 0, 0], ["Zr", "3a", 0, 0, 0], ["Se", "6c", 0, 0, 0.253], ["Se", "18h", 0.1662, 0.8338, 0.0799]], "relaxed_in": "r²SCAN", "starting_structure": "a calculated one from the Alexandria database"}, "values": {"electron_mass_mₑ": 0.7, "electron_masses_by_direction_mₑ": {"in the ab plane": 0.6, "along c": 1.1}, "electron_density_of_states_mass_mₑ": 1.0, "effective_density_of_conduction_states_at_300_K_per_cm3": 2.7e+19, "conduction_bottom_at": "Γ", "distance_to_the_next_conduction_band_eV": 0.02, "hole_mass_mₑ": 0.53, "hole_masses_by_direction_mₑ": {"in the ab plane": 0.37, "along c": 3.0}, "hole_density_of_states_mass_mₑ": 1.3, "effective_density_of_valence_states_at_300_K_per_cm3": 3.8e+19, "valence_top_at": "Γ", "distance_to_the_next_valence_band_eV": 0.0}, "ground_state": {"method": "r²SCAN", "program": "dft", "energy_above_hull_meV_per_atom": 4, "magnetic_order": "none"}, "notes_on_the_results": {"notes": ["Two bands meet at the valence top, to within 5 meV."]}, "run_times": {"this_property": ["r²SCAN single point with band energies, 2 runs (15 atoms, 3×3×3 k-mesh): 11 s (bands at 1 k-point) and 15 s (bands at 28 k-points) on 4 vCPUs (Intel Xeon).", "r²SCAN single point with band energies, 5 runs (15 atoms, 3×3×3 k-mesh): from 11 s (bands at 232 k-points) to 22 s (bands at 320 k-points) on 16 vCPUs (AMD EPYC), summing to 84 s.", "BoltzTraP2, band interpolation and Boltzmann transport (15 atoms, 6 bands, 599 irreducible k-points): 19 s on 4 vCPUs (AMD EPYC).", "Together these used 25 vCPU-minutes."]}}